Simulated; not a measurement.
{"reaction": "[Mg(OSiMe3)2]2 → 2 Mg(OSiMe3)2", "what": "Splitting the dimer of bis(trimethylsiloxo)magnesium, in the gas", "ligands": {"OSiMe3": "trimethylsiloxo"}, "about": "Each species is calculated as one uncharged molecule in vacuum, in its lowest form found, whatever its form in a real solid, liquid or vapour. Molecules are chosen to fill series, and some have never been made.", "series": ["Splitting the dimer of MgZ2, in the gas"], "method": {"program": "The DFT code, in Gaussian basis sets, with all electrons and scalar relativity (X2C).", "structures": "Shapes, conformers and spins were searched with the learned potential OrbMol-v2. The lowest few of each spin were then relaxed in PBE0-D3(BJ), which also gave the harmonic vibrations. That used x2c-TZVPPall on C and H, and the energies' basis on other atoms.", "energies": "Single points on those structures, each with a search for lower electronic states, in x2c-TZVPPall (quadruple zeta from K on) with added diffuse functions, and with no counterpoise correction. Open shells are unrestricted, and so is a singlet where that lowers it. Each species has the spin that is lowest in ωB97M-V, which is the main method. ωB97M(2) is a double hybrid.", "thermal_terms": "An ideal gas at 1 bar, of rigid rotors with PBE0-D3(BJ)'s unscaled harmonic vibrations. The entropy of modes under about 100 cm⁻¹ is damped by Grimme's formula. Only one conformer counts, so entropies and free energies of floppy molecules are rough. All the methods share these terms, and the spin–orbit shift.", "charges_and_bond_orders": "Intrinsic charges and spin populations come from the DFT code's own form of intrinsic atomic orbitals, and bond orders are Wiberg–Mayer indices in similar orbitals.", "spin_orbit_coupling": "Only degenerate radicals' first-order lowering is counted, from their PBE0 orbitals, or for a free atom from the DFT code's built-in PBE atom."}, "check_against_measurements": "This reaction counts as unchecked, as the check had too few cases like it. On 20 measured enthalpies of splitting dimers (halides of Li, Na, K, Al, Ga, In, Sn and Fe, and Al2Me6), ωB97M-V is off by a mean of 5 kJ/mol (3.1%), and passes the marks that were set beforehand.", "check_of_the_search": "Of 139 random reactions that were searched again, with 2.5 times the effort and other random starts, 0 of 263 species and 2 of 32 saddles came out over 4 kJ/mol lower. The largest fall in a barrier was 41 kJ/mol (13%). The reaction enthalpies moved by a mean of 0.1 kJ/mol (0.04%). That leaves out 1 whose repeat hadn't ended.", "products_less_reactants": {"enthalpy_at_298_K_kJ_per_mol": {"ωB97M-V": 273.1, "PBE0-D3(BJ)": 284.6, "r²SCAN-D4": 279.5, "ωB97M(2)": 271.3}, "agreement": "The 4 values agree on its sign. They span 13 kJ/mol, or 5% of ωB97M-V's.", "its_parts_kJ_per_mol": {"ωB97M-V electronic energy": 279.2, "spin–orbit shift": 0.0, "PBE0-D3(BJ) zero-point energy": -6.4, "heating to 298 K": 0.3}, "PBE0-D3(BJ)_entropy_at_298_K_J_per_mol_K": 212, "ωB97M-V_Gibbs_energy_at_1_bar_kJ_per_mol": {"298 K": 210, "500 K": 164, "700 K": 119}, "D3(BJ)_dispersion's_part_of_PBE0's_value_kJ_per_mol": 41.3}, "ceilings_on_the_rate": {"method": "A rough ceiling, as no path was searched: the equilibrium constant, times the rate at which the two products would rejoin if every collision of hard spheres 5 Å across did so, and at most kT/h. A barrier to rejoining, a change of spin or the need to line up makes the real rate lower, perhaps by powers of ten. It's the forward rate alone, in the high-pressure limit, so a small molecule at a reactor's pressure can be far slower, and a surface far faster. The rates aren't checked against measurements, and an error of 10 kJ/mol changes one 8-fold at 300 °C. The methods share their entropies, whose error can be tenfold too, and isn't in the spread.", "200 °C": {"log10_of_the_rate_per_s": {"ωB97M-V": -9.5, "PBE0-D3(BJ)": -10.8, "r²SCAN-D4": -10.2, "ωB97M(2)": -9.3}, "spread_across_methods_in_powers_of_ten": 1.5, "in_ωB97M-V": {"set_by": "the products' parting", "ΔH_kJ_per_mol": 271, "log10_of_the_prefactor_of_exp(−ΔH/RT)_per_s": 20.4}}, "300 °C": {"log10_of_the_rate_per_s": {"ωB97M-V": -4.2, "PBE0-D3(BJ)": -5.2, "r²SCAN-D4": -4.8, "ωB97M(2)": -4.0}, "spread_across_methods_in_powers_of_ten": 1.2, "in_ωB97M-V": {"set_by": "the products' parting", "ΔH_kJ_per_mol": 269, "log10_of_the_prefactor_of_exp(−ΔH/RT)_per_s": 20.3}}, "400 °C": {"log10_of_the_rate_per_s": {"ωB97M-V": -0.5, "PBE0-D3(BJ)": -1.4, "r²SCAN-D4": -1.0, "ωB97M(2)": -0.3}, "spread_across_methods_in_powers_of_ten": 1.0, "in_ωB97M-V": {"set_by": "the products' parting", "ΔH_kJ_per_mol": 268, "log10_of_the_prefactor_of_exp(−ΔH/RT)_per_s": 20.3}}}, "species": [{"species": "[Mg(OSiMe3)2]2", "name": "bis(trimethylsiloxo)magnesium dimer", "formula": "C12H36Mg2O4Si4", "spin": "singlet", "starts_relaxed": {"by the learned potential": 88, "by DFT, until clearly higher": 2}, "in_PBE0-D3(BJ)": {"bonds_to_the_centre": [{"ligand": "OSiMe3", "count": 2, "distances_Å": {"Mg–O": 1.796}, "bond_order": 0.29, "relaxed_force_constant_N_per_m": 310, "ligand's_intrinsic_charge_e": -0.86}, {"ligand": "OSiMe3", "count": 2, "binds": "bridging", "distances_Å": {"Mg–O": [1.925, 1.943]}, "sum_of_those_bonds'_orders": 0.36, "ligand's_intrinsic_charge_e": -0.82}], "angles_degrees": {"O–Mg–O": [87, 131, 141]}, "distance_between_the_centres_Å": 2.803, "bond_order_between_the_centres": 0.0, "centre's_charge_e": {"intrinsic": 1.69, "Bader": 1.75}, "dipole_moment_D": 0.02, "highest_filled_level_eV": -7.29, "orbital_gap_eV": 6.19, "zero_point_energy_kJ_per_mol": 1214.8, "entropy_at_298_K_J_per_mol_K": 975, "strongest_harmonic_infrared_bands_[cm⁻¹,km/mol]": [[847, 265], [858, 509], [911, 1054], [1076, 1185], [1280, 257]], "atoms_Å": "Mg 0.000 0.000 0.000; C -3.090 -1.639 2.889; Si -2.650 -1.811 1.075; C -2.145 -3.590 0.743; C -4.172 -1.430 0.044; O -1.448 -0.806 0.693; H -3.396 -0.616 3.118; H -2.232 -1.879 3.522; H -3.909 -2.306 3.171; H -1.257 -3.860 1.322; H -2.941 -4.290 1.011; H -1.914 -3.743 -0.314; H -3.961 -1.541 -1.023; H -4.509 -0.404 0.211; H -5.000 -2.099 0.291; C 3.023 2.853 1.946; Si 1.266 2.800 1.316; C 0.059 2.519 2.712; C 0.872 4.378 0.402; O 1.138 1.532 0.259; H 3.729 2.951 1.116; H 3.179 3.702 2.615; H 3.276 1.944 2.498; H 0.286 1.600 3.257; H 0.092 3.344 3.429; H -0.967 2.442 2.344; H 0.955 5.247 1.060; H -0.145 4.362 0.000; H 1.564 4.529 -0.431; Mg 2.277 1.062 -1.244; C 5.393 2.730 -4.100; Si 4.943 2.868 -2.285; C 4.452 4.645 -1.920; C 6.453 2.451 -1.253; O 3.728 1.867 -1.932; H 5.690 1.709 -4.349; H 4.541 2.992 -4.733; H 6.221 3.394 -4.361; H 3.570 4.934 -2.498; H 5.256 5.342 -2.171; H 4.217 4.779 -0.861; H 6.236 2.542 -0.185; H 6.783 1.426 -1.439; H 7.290 3.117 -1.479; C -0.740 -1.846 -3.153; Si 1.020 -1.758 -2.535; C 2.215 -1.492 -3.944; C 1.439 -3.314 -1.592; O 1.139 -0.469 -1.502; H -1.439 -1.936 -2.317; H -0.890 -2.712 -3.802; H -1.007 -0.953 -3.722; H 1.972 -0.589 -4.508; H 2.191 -2.333 -4.641; H 3.242 -1.392 -3.583; H 1.364 -4.196 -2.232; H 2.457 -3.276 -1.196; H 0.753 -3.457 -0.753"}}, {"species": "Mg(OSiMe3)2", "name": "bis(trimethylsiloxo)magnesium", "formula": "C6H18MgO2Si2", "spin": "singlet", "starts_relaxed": {"by the learned potential": 32, "by DFT, until clearly higher": 1}, "in_PBE0-D3(BJ)": {"bonds_to_the_centre": [{"ligand": "OSiMe3", "count": 2, "distances_Å": {"Mg–O": 1.78}, "bond_order": 0.3, "relaxed_force_constant_N_per_m": 343, "ligand's_intrinsic_charge_e": -0.87}], "angles_degrees": {"O–Mg–O": [180]}, "centre's_charge_e": {"intrinsic": 1.73, "Bader": 1.76}, "dipole_moment_D": 0.01, "highest_filled_level_eV": -7.55, "orbital_gap_eV": 6.23, "zero_point_energy_kJ_per_mol": 604.2, "entropy_at_298_K_J_per_mol_K": 593, "strongest_harmonic_infrared_bands_[cm⁻¹,km/mol]": [[851, 416], [871, 152], [1103, 1205], [1269, 264], [3124, 186]], "atoms_Å": "Mg 0.000 0.000 0.000; C 4.229 -0.786 -0.937; Si 2.624 -1.601 -1.456; C 2.474 -1.518 -3.322; C 2.655 -3.399 -0.927; O 1.369 -0.842 -0.766; H 4.356 -0.825 0.148; H 5.092 -1.281 -1.391; H 4.252 0.264 -1.239; H 2.464 -0.482 -3.669; H 3.311 -2.024 -3.811; H 1.552 -1.995 -3.663; H 1.736 -3.911 -1.223; H 2.752 -3.487 0.158; H 3.494 -3.932 -1.380; C -1.989 3.218 2.248; Si -2.599 1.623 1.474; C -3.914 2.028 0.201; C -3.355 0.548 2.810; O -1.366 0.844 0.768; H -1.226 3.020 3.005; H -1.551 3.877 1.494; H -2.804 3.762 2.732; H -4.757 2.555 0.654; H -3.510 2.663 -0.591; H -4.301 1.118 -0.265; H -3.732 -0.389 2.392; H -4.191 1.053 3.301; H -2.618 0.300 3.578"}}], "notes_on_the_results": {"remarks": ["The dimer is bridged by 2 OSiMe3."]}, "run_times": ["search over shapes, conformers and spins, with the learned potential OrbMol-v2, 2 runs (29 to 58 atoms): 90 to 1,661 s each on 4 vCPUs (AMD EPYC).", "PBE0-D3(BJ) relaxations and vibrations, in the DFT code (58 atoms): 1,125 s on 32 vCPUs (AMD EPYC).", "single points in four functionals, with PBE0's charges and bond orders, in the DFT code (58 atoms): 376 s on 32 vCPUs (AMD EPYC).", "PBE0-D3(BJ) relaxations and vibrations, in the DFT code (29 atoms): 89 s on 16 vCPUs (AMD EPYC).", "single points in four functionals, with PBE0's charges and bond orders, in the DFT code (29 atoms): 70 s on 16 vCPUs (AMD EPYC)."]}